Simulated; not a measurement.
{"formula": "Ba4Nb25O40", "space_group": "P2/m", "property": "electric field gradients and quadrupole couplings", "method": {"name": "r²SCAN", "program": "dft", "known_error": "In our tests on 74 crystals, 83 quadrupole couplings of various elements lay typically 10% from the measured ones, and within 25% four times in five, though small ones can be far off."}, "notes": ["The gradients are for atoms at rest. Vzz is the tensor's principal value of largest size. A coupling is the size of eQVzz/h, for the isotope's tabulated quadrupole moment Q (Stone, IAEA, INDC(NDS)-0833, 2021). A site's number counts its element's sites in the structure's order."], "caution": "Some of these results are doubtful; see the notes after them.", "structure": {"cell": {"a": 6.617, "b": 4.105, "c": 33.146, "beta": 89.99}, "sites": [["Ba", "2m", 0.4978, 0, 0.301], ["Ba", "2m", 0.4997, 0, 0.1002], ["Nb", "1a", 0, 0, 0], ["Nb", "2m", 0.0001, 0, 0.7998], ["Nb", "2m", 0.0042, 0, 0.5995], ["Nb", "2n", 0.0988, 0.5, 0.1425], ["Nb", "2n", 0.0991, 0.5, 0.7418], ["Nb", "2n", 0.0993, 0.5, 0.9422], ["Nb", "2n", 0.102, 0.5, 0.3433], ["Nb", "2n", 0.1232, 0.5, 0.54], ["Nb", "2n", 0.2878, 0.5, 0.0199], ["Nb", "2n", 0.2881, 0.5, 0.2203], ["Nb", "2n", 0.2885, 0.5, 0.8196], ["Nb", "2n", 0.2917, 0.5, 0.6205], ["Nb", "2n", 0.2918, 0.5, 0.424], ["O", "2m", 0.1153, 0, 0.5408], ["O", "2m", 0.1134, 0, 0.141], ["O", "2m", 0.113, 0, 0.3414], ["O", "2m", 0.1136, 0, 0.7408], ["O", "2m", 0.1137, 0, 0.9409], ["O", "2m", 0.2916, 0, 0.4219], ["O", "2m", 0.2973, 0, 0.6237], ["O", "2m", 0.2958, 0, 0.0227], ["O", "2m", 0.2956, 0, 0.2228], ["O", "2m", 0.296, 0, 0.8225], ["O", "2n", 0.1863, 0.5, 0.479], ["O", "2n", 0.1963, 0.5, 0.6805], ["O", "2n", 0.1983, 0.5, 0.0803], ["O", "2n", 0.1987, 0.5, 0.8801], ["O", "2n", 0.1985, 0.5, 0.2805], ["O", "2n", 0.3979, 0.5, 0.3609], ["O", "2n", 0.4006, 0.5, 0.1606], ["O", "2n", 0.4036, 0.5, 0.5622], ["O", "2n", 0.4006, 0.5, 0.7602], ["O", "2n", 0.401, 0.5, 0.9604]], "relaxed_in": "r²SCAN", "starting_structure": "a calculated one from the Materials Project"}, "values": {"sites": {"Ba1": {"Vzz_1e21_V_per_m2": 5.88, "asymmetry": 0.13, "isotope": "137Ba", "quadrupole_coupling_size_MHz": 33.6, "highest_NQR_line_MHz": 16.8}, "Ba2": {"Vzz_1e21_V_per_m2": 5.08, "asymmetry": 0.03, "isotope": "137Ba", "quadrupole_coupling_size_MHz": 29.0, "highest_NQR_line_MHz": 14.5}, "Nb1": {"Vzz_1e21_V_per_m2": -15.9, "asymmetry": 0.02, "Vzz_axis": "along b", "isotope": "93Nb", "quadrupole_coupling_size_MHz": 123, "highest_NQR_line_MHz": 20.5}, "Nb2": {"Vzz_1e21_V_per_m2": -15.7, "asymmetry": 0.01, "Vzz_axis": "along b", "isotope": "93Nb", "quadrupole_coupling_size_MHz": 122, "highest_NQR_line_MHz": 20.3}, "Nb3": {"Vzz_1e21_V_per_m2": -11.9, "asymmetry": 0.03, "Vzz_axis": "along b", "isotope": "93Nb", "quadrupole_coupling_size_MHz": 92.1, "highest_NQR_line_MHz": 15.3}, "Nb4": {"Vzz_1e21_V_per_m2": -5.13, "asymmetry": 0.45, "Vzz_axis": "towards a neighbouring O", "isotope": "93Nb", "quadrupole_coupling_size_MHz": 39.7, "highest_NQR_line_MHz": 6.51}, "Nb5": {"Vzz_1e21_V_per_m2": -6.26, "asymmetry": 0.35, "Vzz_axis": "towards a neighbouring O", "isotope": "93Nb", "quadrupole_coupling_size_MHz": 48.5, "highest_NQR_line_MHz": 8.0}, "Nb6": {"Vzz_1e21_V_per_m2": -5.3, "asymmetry": 0.39, "Vzz_axis": "towards a neighbouring O", "isotope": "93Nb", "quadrupole_coupling_size_MHz": 41.0, "highest_NQR_line_MHz": 6.75}, "Nb7": {"Vzz_1e21_V_per_m2": 3.94, "asymmetry": 0.65, "Vzz_axis": "at 20° to its shortest bond (to O)", "isotope": "93Nb", "quadrupole_coupling_size_MHz": 30.5, "highest_NQR_line_MHz": 4.9}, "Nb8": {"Vzz_1e21_V_per_m2": -4.13, "asymmetry": 0.76, "Vzz_axis": "towards a neighbouring O", "isotope": "93Nb", "quadrupole_coupling_size_MHz": 31.9, "highest_NQR_line_MHz": 5.07}, "Nb9": {"Vzz_1e21_V_per_m2": -5.36, "asymmetry": 0.43, "Vzz_axis": "towards a neighbouring O", "isotope": "93Nb", "quadrupole_coupling_size_MHz": 41.5, "highest_NQR_line_MHz": 6.8}, "Nb10": {"Vzz_1e21_V_per_m2": -5.25, "asymmetry": 0.51, "Vzz_axis": "towards a neighbouring O", "isotope": "93Nb", "quadrupole_coupling_size_MHz": 40.6, "highest_NQR_line_MHz": 6.62}, "Nb11": {"Vzz_1e21_V_per_m2": -5.27, "asymmetry": 0.45, "Vzz_axis": "towards a neighbouring O", "isotope": "93Nb", "quadrupole_coupling_size_MHz": 40.8, "highest_NQR_line_MHz": 6.69}, "Nb12": {"Vzz_1e21_V_per_m2": -4.12, "asymmetry": 0.42, "Vzz_axis": "towards a neighbouring O", "isotope": "93Nb", "quadrupole_coupling_size_MHz": 31.9, "highest_NQR_line_MHz": 5.24}, "Nb13": {"Vzz_1e21_V_per_m2": 4.33, "asymmetry": 0.59, "Vzz_axis": "towards a neighbouring O", "isotope": "93Nb", "quadrupole_coupling_size_MHz": 33.5, "highest_NQR_line_MHz": 5.43}, "O1": {"Vzz_1e21_V_per_m2": -1.35, "asymmetry": 0.11, "isotope": "17O", "quadrupole_coupling_size_MHz": 0.835, "highest_NQR_line_MHz": 0.25}, "O2": {"Vzz_1e21_V_per_m2": -1.48, "asymmetry": 0.3, "isotope": "17O", "quadrupole_coupling_size_MHz": 0.916, "highest_NQR_line_MHz": 0.27}, "O3": {"Vzz_1e21_V_per_m2": -1.68, "asymmetry": 0.42, "isotope": "17O", "quadrupole_coupling_size_MHz": 1.04, "highest_NQR_line_MHz": 0.302}, "O4": {"Vzz_1e21_V_per_m2": -1.46, "asymmetry": 0.24, "isotope": "17O", "quadrupole_coupling_size_MHz": 0.903, "highest_NQR_line_MHz": 0.268}, "O5": {"Vzz_1e21_V_per_m2": -1.49, "asymmetry": 0.25, "isotope": "17O", "quadrupole_coupling_size_MHz": 0.923, "highest_NQR_line_MHz": 0.274}, "O6": {"Vzz_1e21_V_per_m2": -1.54, "asymmetry": 0.21, "isotope": "17O", "quadrupole_coupling_size_MHz": 0.951, "highest_NQR_line_MHz": 0.283}, "O7": {"Vzz_1e21_V_per_m2": -1.67, "asymmetry": 0.41, "isotope": "17O", "quadrupole_coupling_size_MHz": 1.03, "highest_NQR_line_MHz": 0.3}, "O8": {"Vzz_1e21_V_per_m2": -1.44, "asymmetry": 0.29, "isotope": "17O", "quadrupole_coupling_size_MHz": 0.894, "highest_NQR_line_MHz": 0.264}, "O9": {"Vzz_1e21_V_per_m2": -1.41, "asymmetry": 0.29, "isotope": "17O", "quadrupole_coupling_size_MHz": 0.873, "highest_NQR_line_MHz": 0.258}, "O10": {"Vzz_1e21_V_per_m2": -1.47, "asymmetry": 0.29, "isotope": "17O", "quadrupole_coupling_size_MHz": 0.912, "highest_NQR_line_MHz": 0.269}, "O11": {"Vzz_1e21_V_per_m2": -3.46, "asymmetry": 0.36, "isotope": "17O", "quadrupole_coupling_size_MHz": 2.14, "highest_NQR_line_MHz": 0.626}, "O12": {"Vzz_1e21_V_per_m2": -2.97, "asymmetry": 0.65, "isotope": "17O", "quadrupole_coupling_size_MHz": 1.84, "highest_NQR_line_MHz": 0.515}, "O13": {"Vzz_1e21_V_per_m2": -2.47, "asymmetry": 0.98, "isotope": "17O", "quadrupole_coupling_size_MHz": 1.53, "highest_NQR_line_MHz": 0.405}, "O14": {"Vzz_1e21_V_per_m2": -2.5, "asymmetry": 0.96, "isotope": "17O", "quadrupole_coupling_size_MHz": 1.55, "highest_NQR_line_MHz": 0.412}, "O15": {"Vzz_1e21_V_per_m2": -2.52, "asymmetry": 0.93, "isotope": "17O", "quadrupole_coupling_size_MHz": 1.56, "highest_NQR_line_MHz": 0.416}, "O16": {"Vzz_1e21_V_per_m2": -3.47, "asymmetry": 0.43, "isotope": "17O", "quadrupole_coupling_size_MHz": 2.15, "highest_NQR_line_MHz": 0.624}, "O17": {"Vzz_1e21_V_per_m2": -2.58, "asymmetry": 0.88, "isotope": "17O", "quadrupole_coupling_size_MHz": 1.6, "highest_NQR_line_MHz": 0.431}, "O18": {"Vzz_1e21_V_per_m2": -2.57, "asymmetry": 0.46, "isotope": "17O", "quadrupole_coupling_size_MHz": 1.59, "highest_NQR_line_MHz": 0.459}, "O19": {"Vzz_1e21_V_per_m2": -2.54, "asymmetry": 0.87, "isotope": "17O", "quadrupole_coupling_size_MHz": 1.57, "highest_NQR_line_MHz": 0.425}, "O20": {"Vzz_1e21_V_per_m2": -2.52, "asymmetry": 0.91, "isotope": "17O", "quadrupole_coupling_size_MHz": 1.56, "highest_NQR_line_MHz": 0.418}}}, "ground_state": {"method": "r²SCAN", "program": "dft", "energy_above_hull_meV_per_atom": 24, "magnetic_order": "none"}, "notes_on_the_results": {"notes": ["By Löwdin's projections, Nb1's d orbitals hold 3.90 electrons, and dxy + dx²−y² − (dxz + dyz)/2 − dz² is −0.87, with z along the axis of Vzz; Nb2's d orbitals hold 3.90 electrons, and dxy + dx²−y² − (dxz + dyz)/2 − dz² is −0.87, with z along the axis of Vzz; Nb3's d orbitals hold 3.88 electrons, and dxy + dx²−y² − (dxz + dyz)/2 − dz² is −0.86, with z along the axis of Vzz. These counts move charge from anions to cations, so they compare only between sites with like neighbours, and to about 0.03 electron. A positive imbalance makes Vzz more positive, but uneven p orbitals, which aren't counted, often outweigh it.", "At Ba1, Ba2, O1, O2, O3, O4, O5, O6, O7, O8, O9, O10, O11, O12, O13, O14, O15, O16, O17, O18, O19 and O20, a coarser mesh of k-points may change the gradient by up to a quarter, or by 0.04 × 10²¹ V/m² where it is small.", "Where the asymmetry is near 1, Vzz's sign and axis say little."]}, "run_times": {"this_property": ["r²SCAN single point with electric field gradients, 2 runs (69 atoms): 60 s (60 k-points) and 2.9 min (120 k-points) on 16 vCPUs.", "r²SCAN single point (69 atoms, 96 k-points): 2.0 min on 16 vCPUs (AMD EPYC).", "Together these used 95 vCPU-minutes."]}}